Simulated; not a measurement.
{"formula": "Ba2MnGaTe5", "space_group": "Cmc2_1", "property": "magnetic ground state among collinear orders", "method": {"name": "r²SCAN+rVV10", "program": "dft", "known_error": "On metals of V to Ni other than oxides and halides in our tests, it told rightly whether a magnet has a net moment or is an antiferromagnet in 82 of 96, made strong magnets' net moments 14% too large on average, and gave moments to 13 of 22 that have no magnetic order. Its competing phases and elements may have used any of our builds. Put on one zero, their energies agreed within 0.13 meV per atom in nine of ten, but about one magnetic run in fifty ended in another state."}, "notes": ["The moments are spins alone, and a site's is that within a sphere whose radius is about 0.4 of its atom's shortest bond.", "A label such as Te2 counts that element's sites, in the structure's order.", "The values with spin–orbit coupling rest on a further run, with no atom moved and the spins started along c. All the others leave it out.", "The polarisation is averaged over about 0.1 eV.", "Moments that are too large can reverse the polarisation's sign, as they do in iron.", "In our tests, without rVV10, r²SCAN made most magnetic metals' net moments too large, a few by over half. A weak moment can be several times too large, and even a large one may not be real."], "caution": "Some of these results are doubtful; see the notes after them.", "values": {"magnetic_order": "ferromagnetic", "kind_of_order_is_decided_in_this_method": false, "net_moment_μB_per_formula_unit": 4.0, "magnetisation_T": 0.15, "site_moments_μB": {"Mn": 4.18, "Te2": -0.16, "Te3": -0.13}, "spin_polarisation_at_fermi_level_percent": 93, "with_spin_orbit": {"sizes_of_spin_moments_μB": {"Mn": 4.19, "Te": {"from": 0.0, "to": 0.14}}, "net_spin_moment_μB_per_formula_unit": 4.07}, "without_it_on_the_same_k_points": {"sizes_of_spin_moments_μB": {"Mn": 4.18, "Te": {"from": 0.0, "to": 0.16}}, "net_spin_moment_μB_per_formula_unit": 4.01}, "list_of_orders": [{"order": "parallel spins", "energy_meV_per_magnetic_atom": 0}, {"order": "spins opposed in none of the Mn–Mn pairs at 4.33 Å, none at 7.12 Å and all at 10.79 Å", "energy_meV_per_magnetic_atom": 2.0}, {"order": "spins opposed in none of the Mn–Mn pairs at 4.33 Å, half at 7.12 Å and all at 10.79 Å", "energy_meV_per_magnetic_atom": 9.1}, {"order": "spins opposed in none of the Mn–Mn pairs at 4.33 Å, half at 7.12 Å and none at 10.79 Å", "energy_meV_per_magnetic_atom": 9.5}, {"order": "spins opposed in all of the Mn–Mn pairs at 4.33 Å, half at 7.12 Å and half at 10.79 Å", "energy_meV_per_magnetic_atom": 30}]}, "structure": {"cell": {"a": 4.331, "b": 21.136, "c": 13.38}, "sites": [["Ba", "4a", 0, 0.1201, 0], ["Ba", "4a", 0, 0.1174, 0.3811], ["Mn", "4a", 0, 0.224, 0.6564], ["Ga", "4a", 0, 0.435, 0.2329], ["Te", "4a", 0, 0.0394, 0.6254], ["Te", "4a", 0, 0.2852, 0.0228], ["Te", "4a", 0, 0.3111, 0.2832], ["Te", "4a", 0, 0.3509, 0.6901], ["Te", "4a", 0, 0.4909, 0.4044]], "relaxed_in": "r²SCAN+rVV10", "starting_structure": "a calculated one from the Alexandria database"}, "ground_state": {"method": "r²SCAN+rVV10", "program": "dft", "energy_above_hull_meV_per_atom": 69}, "notes_on_the_results": {"notes": ["By their coarse meshes of k-points, the list's energies can be several meV off.", "The crystal's relaxation moved far from the starting structure.", "The magnetic order is undecided, since the lowest states are too close to rank with confidence. One of them has opposed spins and no net moment, and the values are for another.", "This is the lowest state found from seven collinear starts. The list's distances and energies, per Mn, are from rougher runs with fewer k-points, on the structure relaxed from parallel spins. With the full k-points, and relaxed only where that promised a gain, the best other state lies 1.6 meV per Mn higher. The list leaves out further states, from +15.6 up.", "The minority spin has a gap of 1.00 eV, with the Fermi level within 0.05 eV of its lower edge."]}}